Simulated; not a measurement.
{"formula": "Y2Ru4IrB4", "space_group": "Fmmm", "property": "optical response and colour of a metal", "method": {"name": "r²SCAN", "program": "dft", "known_error": "In our tests on 21 metals, its reflectance near 633 nm missed the measured one by 4 percentage points in the median, but by 19 to 28 in copper, TiN and AuAl₂, and in an earlier test by 38 in VN."}, "notes": ["The spectrum is that of independent particles, without local fields or spin–orbit coupling. The free electrons' damping isn't calculated, but taken as 0.1 eV. The transitions between bands are smeared by 0.1 eV, and their lifetimes, which would smooth peaks and dips, are left out.", "A reflectance is a flat surface's at normal incidence, and the colour is that of its mirror reflection in daylight. They and ε are means over polarisations. The film is free-standing and has that mean ε, and the sunlight is AM1.5G. The sphere is far smaller than the wavelength, and a value for a range is a mean over photon energy.", "The lowest plasmon is taken as the first energy at which ε₁ rises through zero with an ε₂ under 2, or under 5 if that zero is sharp. The strongest peak of energy loss can lie far higher. Over 8 eV ε₁ often grazes zero, so the plasmon can be many eV wide, and another zero could have counted. Its energy hasn't been tested against measurement."], "values": {"unscreened_plasma_energy_of_free_electrons_eV": 3.27, "least_unscreened_plasma_energy_over_polarisations_eV": 2.62, "polarisation_of_plasmon_and_onset": "along c", "lowest_plasmon_eV": 20.51, "interband_onset_eV": null, "reflectance_percent": {"450 nm": 44, "550 nm": 42, "633 nm": 45, "650 nm": 46}, "permittivity_at_633_nm": {"ε1": 1.0, "ε2": 13}, "interband_ε2": {"0.5 eV": 78, "0.75 eV": 50, "1 eV": 31, "1.25 eV": 24, "1.5 eV": 18, "2 eV": 12, "3 eV": 13, "5 eV": 8.6}, "colour_CIELAB": {"L*": 71, "a*": 2, "b*": -2, "C*": 3}, "sunlight_absorbed_by_an_opaque_piece_percent": 45, "daylight_through_a_10_nm_film_percent": 33, "width_of_hyperbolic_range_eV": 0.0, "absorption_of_a_small_sphere_in_water_um2_per_um3": {"400 to 700 nm": 16, "700 to 1350 nm": 6.8}, "mean_interband_ε2_from_800_to_2500_nm": 37}, "structure": {"cell": {"a": 5.492, "b": 9.496, "c": 11.534}, "sites": [["Y", "8i", 0, 0, 0.3599], ["Ru", "8e", 0.25, 0.25, 0], ["Ru", "8f", 0.25, 0.25, 0.25], ["Ir", "4a", 0, 0, 0], ["B", "16m", 0, 0.1651, 0.1316]], "relaxed_in": "r²SCAN", "starting_structure": "a calculated one from the Open Quantum Materials Database"}, "ground_state": {"method": "r²SCAN", "program": "dft", "energy_above_hull_meV_per_atom": 13, "magnetic_order": "none"}, "notes_on_the_results": {"notes": ["The free electrons' plasma energy is 3.27 eV (3.3 along a, 2.6 along b and 3.8 along c). The plasmon is given for light polarised along c, where the crystal conducts best. That polarisation's ε₁ first rises through zero at 1.41 eV, but with an ε₂ of 16 that is too damped to count as a plasmon. The lowest zero that is sharp, or has little loss, is the plasmon at 20.51 eV.", "For light polarised along c, the ε₂ of the transitions between bands is already over 1 at 0.3 eV, the lowest energy that is looked at, so no onset is given. A clear window, in which it stays under 1 just above the plasmon, is looked for only where the plasmon lies under 5 eV.", "The absorption of a small sphere of it in water has no strong, clear peak between 0.5 and 5 eV, but rises to 45 μm² per μm³ by 5 eV. The sphere's plasmon needs ε₁ near −3.5 and a small ε₂.", "From 5.58 eV to 8 eV, the highest that is looked at, ε₁ is negative for one polarisation and positive for another, and that is the widest of several such stretches. But to count as hyperbolic it has to be larger in size than ε₂ in both, and no such range is 0.05 eV wide. Within that stretch it comes nearest at 6.48 eV, where ε is −0.51 + 6.6i along a, 1.4 + 7.2i along b and −1.6 + 8.7i along c."]}, "run_times": {"this_property": ["r²SCAN single point with independent-particle optics (11 atoms, 384 k-points, 83 empty bands, k·p interpolation between the k-points): 51 min on 4 vCPUs (AMD EPYC)."]}}